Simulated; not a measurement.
{"material": "amorphous Al₆₂Ta₂₃Mg₁₅ oxide", "family": "amorphous high-κ oxides", "design": {"base": "Al", "second": "Mg", "second_percent": 15, "third": "Ta", "third_percent": 23, "fourth": null, "fourth_percent": 0, "nitrogen": 0}, "nominal_atomic_percent": {"Al": 23.35, "Mg": 5.65, "O": 62.34, "Ta": 8.66}, "method": "One cell of this glass, which learned potentials quenched from the melt and DFT then relaxed. One cell's values scatter about the glass's. Springs kept the hot anions from pairing. So fast a quench leaves more disorder than a real glass has, and the composition may really crystallise or unmix. VASP then calculated the cells in r²SCAN+rVV10 at one k-point, without spin. A cell counts as relaxed if no force is over 0.15 eV/Å. A learned potential proposes how the ions follow a strain or a field, and directions in which it slides are pinned. That can leave one cell's modulus a fifth too high. The moduli are Voigt's averages, an upper bound. Neighbours are counted within 1.32 times the cation's usual distance to its three nearest anions, and their means are over the cations. The mean bond length averages each kind of bond's median. The formation energy is from the elements' crystals and molecules, whose runs had their own cutoff and k-meshes, with no correction. The electrons' responses are plain r²SCAN's. The spectrum is of independent electrons on a finer mesh, with the empty bands raised by HSE06's shift. Tauc's line is fitted where α is 30,000 to 200,000 per cm, and no gap is given where it ends well below the cells' lowest transitions. The index is at 633 nm, from ε∞ in a finite field, with that spectrum's dispersion.", "check_against_measurements": {"summary": "Against measurements on dense films and bulk glasses of oxides and oxynitrides, this method's mean error, and its root-mean-square error in a change, were: density 1% low and 5% (45 cases); Young's modulus 18% low and 21% (29 cases); index 1% high and 3% (34 cases); dielectric constant κ 3% low and 37% (76 cases); Tauc gap 13% low and 23% (31 cases, and 1 with no value). Over amorphous materials of all sorts, they were 1% high and 2% for 50 bond lengths, and 1% high and 13% for 53 coordination numbers. No formation energy or thermal conductivity was compared.", "properties": {"density": {"bar": "met", "least_change_taken_as_resolved": "12%"}, "Young's modulus": {"bar": "missed, with an error in a change of 21% (23% among films), against a bar of 11% and 64% for predicting no change", "least_change_taken_as_resolved": "26%"}, "refractive index": {"bar": "missed, with an error in a change of 4.1% among films, against a bar of 3.5% and 19% for predicting no change", "least_change_taken_as_resolved": "7%"}, "dielectric constant κ": {"bar": "missed, with an error in a change of 37% (45% among films), against a bar of 15% and 90% for predicting no change", "least_change_taken_as_resolved": "57%"}, "Tauc gap": {"bar": "missed, with an error in a change of 23%, against a bar of 9% and 39% for predicting no change", "least_change_taken_as_resolved": "26%"}, "mean bond length": {"bar": "missed, with an error in a change of 2.7% among films, against a bar of 2% and 22% for predicting no change", "least_change_taken_as_resolved": "4%"}, "mean coordination number": {"bar": "missed, with an error in a change of 13% (15% among films), against a bar of 10% and 69% for predicting no change", "least_change_taken_as_resolved": "17%"}}}, "atoms_in_the_cell": {"Al": 24, "Mg": 6, "O": 62, "Ta": 8}, "density_g_per_cm3": 4.62, "youngs_modulus_gpa": 121.619, "mean_coordination": 4.711, "mean_bond_length_angstrom": 1.879, "formation_energy_ev_per_atom": -3.144, "bulk_modulus_gpa": 87.343, "shear_modulus_gpa": 47.96, "failures": [], "structure_from_the_learned_potential": {"cubic_cell_side_angstrom": 10.522, "positions_angstrom": {"Al": [[9.081, 8.512, 9.292], [3.066, 1.475, 0.661], [10.4, 8.163, 2.548], [9.023, 5.453, 3.99], [8.998, 6.471, 7.023], [3.004, 4.136, 2.3], [10.456, 3.142, 2.98], [3.439, 10.209, 8.283], [7.231, 0.276, 9.045], [7.595, 0.496, 4.54], [0.49, 2.935, 0.219], [7.519, 8.075, 5.002], [5.532, 9.524, 6.659], [0.012, 5.318, 1.466], [7.3, 7.752, 1.422], [7.865, 6.139, 9.708], [4.706, 0.832, 4.242], [8.48, 3.046, 8.808], [5.207, 8.649, 2.829], [2.39, 7.331, 2.814], [3.676, 5.905, 4.781], [7.704, 4.311, 1.171], [9.565, 9.735, 6.821], [0.504, 5.994, 9.074]], "Mg": [[1.586, 5.197, 6.598], [5.875, 6.307, 7.081], [0.913, 1.574, 8.411], [5.218, 2.185, 9.08], [5.395, 8.385, 9.795], [9.172, 10.454, 1.369]], "O": [[1.142, 7.925, 3.941], [5.939, 0.059, 5.303], [7.082, 1.974, 8.707], [5.941, 1.998, 3.664], [0.439, 4.759, 10.39], [7.303, 0.265, 0.316], [2.172, 5.264, 8.506], [7.992, 4.325, 9.915], [3.483, 1.675, 5.14], [2.208, 10.5, 1.153], [5.423, 3.142, 6.064], [8.607, 6.646, 5.26], [3.093, 4.446, 5.657], [6.763, 8.059, 3.426], [9.281, 4.067, 1.907], [10.204, 0.924, 6.813], [2.555, 10.223, 4.099], [3.826, 7.954, 3.665], [3.563, 4.761, 0.678], [1.444, 7.509, 9.281], [2.021, 2.333, 10.086], [9.925, 2.319, 9.5], [3.808, 1.386, 7.935], [8.445, 9.609, 5.333], [7.338, 6.016, 1.019], [2.869, 2.199, 2.287], [6.315, 8.041, 6.291], [4.974, 10.426, 2.735], [7.573, 5.984, 7.926], [0.065, 1.833, 1.661], [9.362, 8.088, 7.53], [8.834, 8.499, 1.796], [2.671, 6.918, 5.892], [10.471, 5.667, 7.406], [4.584, 4.129, 3.169], [4.883, 6.616, 8.885], [3.722, 9.425, 6.663], [7.482, 4.65, 3.668], [5.371, 5.675, 5.236], [9.018, 3.458, 7.172], [5.566, 8.199, 1.205], [3.599, 9.188, 9.724], [2.763, 5.707, 3.242], [7.422, 8.001, 9.938], [8.638, 10.104, 8.398], [10.102, 4.152, 4.526], [0.761, 9.229, 6.262], [9.95, 6.381, 2.746], [4.776, 1.381, 0.314], [5.759, 9.993, 8.361], [9.549, 6.763, 9.801], [7.743, 0.443, 2.771], [1.483, 2.885, 6.878], [1.405, 7.782, 1.429], [8.474, 1.92, 4.997], [10.272, 9.468, 10.346], [1.701, 10.335, 8.696], [0.639, 1.937, 4.148], [0.111, 9.963, 2.769], [6.721, 2.914, 1.358], [1.194, 4.128, 2.142], [4.477, 3.836, 8.403]], "Ta": [[3.493, 2.798, 6.567], [3.753, 5.201, 9.405], [5.905, 3.913, 4.386], [2.218, 8.721, 5.388], [1.471, 0.7, 2.905], [6.278, 1.167, 1.693], [1.624, 9.067, 10.206], [9.985, 2.541, 5.9]]}}, "structure_relaxed_by_dft": {"cubic_cell_side_angstrom": 10.513, "positions_angstrom": {"Al": [[9.078, 8.504, 9.28], [3.062, 1.476, 0.66], [10.388, 8.156, 2.551], [9.018, 5.462, 3.985], [8.992, 6.47, 7.014], [2.996, 4.133, 2.303], [10.434, 3.13, 2.98], [3.414, 10.2, 8.263], [7.241, 0.279, 9.043], [7.607, 0.499, 4.541], [0.484, 2.929, 0.22], [7.518, 8.073, 4.997], [5.539, 9.526, 6.656], [0.017, 5.304, 1.466], [7.292, 7.756, 1.413], [7.853, 6.135, 9.696], [4.701, 0.833, 4.241], [8.465, 3.045, 8.804], [5.199, 8.637, 2.831], [2.381, 7.321, 2.827], [3.685, 5.89, 4.768], [7.689, 4.311, 1.176], [9.565, 9.73, 6.82], [0.515, 5.977, 9.061]], "Mg": [[1.583, 5.195, 6.569], [5.866, 6.312, 7.085], [0.898, 1.573, 8.401], [5.213, 2.182, 9.066], [5.396, 8.387, 9.781], [9.174, 10.448, 1.382]], "O": [[1.132, 7.913, 3.954], [5.948, 0.069, 5.297], [7.073, 1.971, 8.689], [5.907, 2.01, 3.64], [0.439, 4.746, 10.377], [7.316, 0.26, 0.32], [2.169, 5.238, 8.47], [7.965, 4.322, 9.908], [3.471, 1.67, 5.131], [2.203, 10.497, 1.152], [5.415, 3.12, 6.062], [8.601, 6.65, 5.253], [3.093, 4.435, 5.642], [6.758, 8.056, 3.423], [9.272, 4.057, 1.897], [10.192, 0.925, 6.804], [2.562, 10.198, 4.099], [3.826, 7.931, 3.673], [3.544, 4.758, 0.68], [1.482, 7.466, 9.316], [2.012, 2.325, 10.075], [9.906, 2.317, 9.496], [3.791, 1.384, 7.93], [8.447, 9.603, 5.329], [7.339, 6.019, 1.022], [2.875, 2.197, 2.289], [6.313, 8.039, 6.282], [4.964, 10.413, 2.738], [7.567, 5.984, 7.913], [0.066, 1.821, 1.662], [9.36, 8.086, 7.518], [8.827, 8.495, 1.796], [2.685, 6.899, 5.892], [10.47, 5.673, 7.388], [4.577, 4.157, 3.173], [4.88, 6.615, 8.876], [3.73, 9.418, 6.655], [7.481, 4.654, 3.659], [5.373, 5.662, 5.25], [9.0, 3.468, 7.173], [5.561, 8.212, 1.201], [3.597, 9.192, 9.708], [2.734, 5.694, 3.253], [7.419, 7.995, 9.928], [8.65, 10.105, 8.395], [10.095, 4.159, 4.522], [0.769, 9.228, 6.277], [9.952, 6.374, 2.743], [4.77, 1.369, 0.307], [5.769, 9.989, 8.356], [9.542, 6.75, 9.768], [7.741, 0.445, 2.775], [1.457, 2.889, 6.86], [1.41, 7.785, 1.443], [8.46, 1.939, 4.983], [10.271, 9.444, 10.335], [1.681, 10.321, 8.682], [0.632, 1.933, 4.149], [0.116, 9.949, 2.774], [6.704, 2.915, 1.35], [1.187, 4.11, 2.141], [4.471, 3.834, 8.4]], "Ta": [[3.496, 2.796, 6.561], [3.737, 5.204, 9.398], [5.907, 3.913, 4.382], [2.221, 8.704, 5.395], [1.474, 0.7, 2.913], [6.268, 1.16, 1.69], [1.636, 9.057, 10.207], [9.985, 2.557, 5.905]]}}, "run_times": ["melt and quench on the learned potential PET-MAD-S 1.6 (with VASP's single points, to correct its pressure), 6 runs (99 to 101 atoms): 6,150 to 7,235 s each on 4 vCPUs (AMD EPYC).", "r²SCAN+rVV10 relaxation in VASP, 6 runs (99 to 101 atoms): 207 to 767 s each on 16 vCPUs (AMD EPYC).", "r²SCAN response to a field in VASP, 4 runs (99 to 101 atoms): 663 to 1,522 s each on 16 vCPUs (AMD EPYC, Intel Xeon).", "r²SCAN+rVV10 force constants in VASP, 4 runs (99 to 101 atoms): 544 to 740 s each on 16 vCPUs (AMD EPYC).", "r²SCAN+rVV10 elastic constants in VASP, 6 runs (99 to 101 atoms): 588 to 975 s each on 16 vCPUs (AMD EPYC, Intel Xeon).", "HSE06 levels in VASP, 4 runs (99 to 101 atoms): 98 to 183 s each on 16 vCPUs (AMD EPYC).", "r²SCAN optical spectrum in VASP, 4 runs (99 to 101 atoms): 431 to 811 s each on 16 vCPUs (AMD EPYC, Intel Xeon)."]}